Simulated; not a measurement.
{"formula": "Al8SbAs7", "space_group": "F-43m", "property": "core-level binding energy in X-ray photoemission", "of": {"line": "Sb 3d5/2"}, "method": {"name": "HSE06 without the valence electrons' spin–orbit coupling, with a core electron taken out of one atom in a supercell of 64 atoms, and the valence electrons relaxed (ΔSCF)", "program": "dft", "known_error": "In our tests without moments, this calculation in HSE06 put 15 measured lines of elements past Ti too low by 0.4 to 2.8 eV, so only differences between one element's crystals should be set against measurements."}, "notes": ["The hole leaves the supercell charged. The DFT code adds 0.21 eV for its periodic images, with the electrons' permittivity of 8.5 that it gives in r²SCAN.", "Counted from the valence band's top, an energy tells as much of that top as of the atom's charge, and a spectrum that is counted from the Fermi level would lie higher.", "If the valence band's top is mainly of the p states of Sb, spin–orbit coupling would raise it, and the energy with it, by tenths of an eV.", "The energies are the calculation's own, with no measured line to set their scale. In the supercell, the DFT code's search for a lower state of the electrons was off. Satellites, vibrations and surfaces are left out.", "The remaining notes are on the crystal's structure and ground state.", "The gap in r²SCAN is typically 20 to 30% too narrow, by our tests.", "With spin–orbit coupling a gap in r²SCAN is usually too narrow, so it needn't be nearer the real one than the gap without."], "values": {"binding_energy_from_the_valence_band_top_eV": 524.05, "counted_from": "the valence band's top"}, "structure": {"cell": {"a": 11.485}, "sites": [["Al", "16e", 0.13, 0.13, 0.13], ["Al", "16e", 0.6246, 0.6246, 0.6246], ["Sb", "4a", 0, 0, 0], ["As", "4b", 0.5, 0.5, 0.5], ["As", "24g", 0.5004, 0.25, 0.25]], "relaxed_in": "r²SCAN", "starting_structure": "an ordered model of a disordered alloy, made by putting other elements into a structure from the Materials Project or the Crystallography Open Database and relaxing it with the learned potential PET-OMat"}, "ground_state": {"method": "r²SCAN", "program": "dft", "energy_above_hull_meV_per_atom": 20, "magnetic_order": "none"}, "notes_on_the_results": {"notes": ["The same calculation in plain r²SCAN gives 526.83 eV. Part of that difference is the core's own, and alike in all of the element's crystals."]}, "run_times": {"this_property": ["HSE06 single point (16 atoms, 32 k-points): 33 s on 16 vCPUs (AMD EPYC).", "r²SCAN DFPT permittivity and Born charges with their ground state (16 atoms, 4×4×4 k-mesh, 4×4×4 k-mesh for the density and further k-points of its own for the field's response): 19 s on 16 vCPUs (AMD EPYC).", "pydefect, image-charge correction: 1 s on 4 vCPUs (AMD EPYC).", "HSE06 ΔSCF core-level binding energy from a ground state and a spin-polarised core-hole run (64 atoms, 2×2×2 k-mesh): 20 min on 32 vCPUs (Intel Xeon).", "r²SCAN single point (16 atoms, 32 k-points): 11 s on 4 vCPUs (AMD EPYC).", "r²SCAN ΔSCF core-level binding energy from a ground state and a spin-polarised core-hole run (64 atoms, 2×2×2 k-mesh): 83 s on 16 vCPUs (AMD EPYC).", "Together these used 12 vCPU-hours."]}}